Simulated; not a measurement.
{"series": "Capture at the (-1/-2) level of Li on a cation's site, in several hosts", "what_changes": "the host", "about": "These values are gathered from the members' own records, and the series may have further members that aren't given here. A pair of members is compared in the methods that have both. The methods disagree on it if two put it in opposite orders, each by more than any stated margin, and it's otherwise too close to tell if one is within that margin. Signs are counted likewise. A percentage is null where the mean size is within the margin. Agreement between methods doesn't show that they're right.", "quantities": [{"quantity": "the level above the valence band, in eV", "methods_and_checks": ["DFT, in supercells of 120 to 224 sites, with the screened hybrid HSE06, r²SCAN with 1/ε∞ of exact exchange (DD-r²SCAN), the middle-range hybrid HISS and plain r²SCAN. Each has its own band edges and its own curves, along the line between the two charges' minima. A small v is a vacancy. HSE06's levels passed their lab check, missing 55 measured ones, mostly in Si, Ge and GaN, by 0.13 eV on average (10% of the gap), while HISS's and r²SCAN's failed it. HSE06's differences within a host missed by 0.14 eV, nearly their own mean size, its only three in oxides were about 0.4 eV too shallow, and no gate oxide or silicon nitride was checked."], "members": [{"member": "Li_In in zinc-blende InP", "HSE06": 0.32, "DD-r²SCAN": 0.36}, {"member": "Li_Ga in zinc-blende GaP", "HSE06": 0.43, "DD-r²SCAN": 0.5, "HISS": 0.61, "r²SCAN": 0.33}, {"member": "Li_In in bixbyite In₂O₃", "note": "It lies on site 2 of In's 2 kinds (6 O at a mean 2.19 Å in the crystal). -1 is never the stable charge. Its own record has further notes.", "HSE06": 1.38, "DD-r²SCAN": 1.95, "HISS": 1.9, "r²SCAN": 0.77}, {"member": "Li_Ga in wurtzite GaN", "note": "Its own record has further notes.", "HSE06": 1.17, "DD-r²SCAN": 1.45, "HISS": 1.59, "r²SCAN": 0.72}, {"member": "Li_Zr in monoclinic ZrO₂", "note": "-2 is never the stable charge. Its own record has further notes.", "HSE06": 2.13, "HISS": 2.62, "r²SCAN": 1.17}, {"member": "Li_Al in wurtzite AlN", "HSE06": 1.8, "DD-r²SCAN": 2.34, "HISS": 2.27, "r²SCAN": 1.34}, {"member": "Li_Hf in monoclinic HfO₂", "note": "-2 is never the stable charge. Its own record has further notes.", "HSE06": 2.08, "HISS": 2.59, "r²SCAN": 1.04}, {"member": "Li_Al in α-Al₂O₃", "note": "Its own record has further notes.", "HSE06": 1.46, "DD-r²SCAN": 2.53, "HISS": 1.98, "r²SCAN": 0.85}]}, {"quantity": "the mean of the two charges' relaxation energies, in eV", "methods_and_checks": ["DFT, in supercells of 120 to 224 sites, with the screened hybrid HSE06, r²SCAN with 1/ε∞ of exact exchange (DD-r²SCAN), the middle-range hybrid HISS and plain r²SCAN. Each has its own band edges and its own curves, along the line between the two charges' minima. A small v is a vacancy. These missed their lab check: 20 in HSE06, mostly in GaN, were too large by 0.17 eV on average (53% of their mean), as an offset and not a factor, though changes within a host were good to 28%."], "members": [{"member": "Li_In in zinc-blende InP", "note": "HSE06's, DD-r²SCAN's and HISS's rest on an extended curve."}, {"member": "Li_Ga in zinc-blende GaP", "note": "HSE06's, DD-r²SCAN's and HISS's rest on an extended curve.", "DD-r²SCAN": 0.15, "HISS": 0.33, "r²SCAN": 0.06}, {"member": "Li_In in bixbyite In₂O₃", "note": "It lies on site 2 of In's 2 kinds (6 O at a mean 2.19 Å in the crystal). -1 is never the stable charge. Its own record has further notes. r²SCAN's rests on an extended curve.", "HSE06": 1.03, "DD-r²SCAN": 1.19, "HISS": 1.3, "r²SCAN": 0.65}, {"member": "Li_Ga in wurtzite GaN", "note": "Its own record has further notes. r²SCAN's rests on an extended curve.", "HSE06": 0.68, "DD-r²SCAN": 0.75, "HISS": 0.87, "r²SCAN": 0.42}, {"member": "Li_Zr in monoclinic ZrO₂", "note": "-2 is never the stable charge. Its own record has further notes. HSE06's, DD-r²SCAN's, HISS's and r²SCAN's rest on an extended curve. In r²SCAN the relaxation energy of Li_Zr(-1) is from a calculated point that the curves leave out, where the carrier has partly spread.", "HSE06": 3.51, "DD-r²SCAN": 3.62, "HISS": 4.14}, {"member": "Li_Al in wurtzite AlN", "HSE06": 0.81, "DD-r²SCAN": 0.91, "HISS": 0.98, "r²SCAN": 0.62}, {"member": "Li_Hf in monoclinic HfO₂", "note": "-2 is never the stable charge. Its own record has further notes. HSE06's, DD-r²SCAN's and HISS's rest on an extended curve. In r²SCAN the relaxation energy of Li_Hf(-1) is from a calculated point that the curves leave out, where the carrier has partly spread.", "HSE06": 3.44, "DD-r²SCAN": 3.64, "HISS": 4.22}, {"member": "Li_Al in α-Al₂O₃", "note": "Its own record has further notes. r²SCAN's rests on an extended curve.", "HSE06": 1.26, "DD-r²SCAN": 1.64, "HISS": 1.62}]}, {"quantity": "the classical barrier to capturing an electron, in eV, where the level is in the gap and the curves give one under 2.5", "methods_and_checks": ["DFT, in supercells of 120 to 224 sites, with the screened hybrid HSE06, r²SCAN with 1/ε∞ of exact exchange (DD-r²SCAN), the middle-range hybrid HISS and plain r²SCAN. Each has its own band edges and its own curves, along the line between the two charges' minima. A small v is a vacancy. These missed their lab check: half of 16 in HSE06 were 0.12 to 2.3 eV where the measured activation energy is under 0.09, so a high one doesn't show that the real capture is slow."], "members": [{"member": "Li_In in zinc-blende InP"}, {"member": "Li_Ga in zinc-blende GaP", "note": "HSE06's and DD-r²SCAN's rest on an extended curve."}, {"member": "Li_In in bixbyite In₂O₃", "note": "It lies on site 2 of In's 2 kinds (6 O at a mean 2.19 Å in the crystal). -1 is never the stable charge. Its own record has further notes.", "HSE06": 0.0, "DD-r²SCAN": 0.02, "HISS": 0.02, "r²SCAN": 0.0}, {"member": "Li_Ga in wurtzite GaN", "note": "Its own record has further notes."}, {"member": "Li_Zr in monoclinic ZrO₂", "note": "-2 is never the stable charge. Its own record has further notes. HSE06's, DD-r²SCAN's, HISS's and r²SCAN's rest on an extended curve.", "HSE06": 0.09, "DD-r²SCAN": 0.02, "r²SCAN": 0.06}, {"member": "Li_Al in wurtzite AlN"}, {"member": "Li_Hf in monoclinic HfO₂", "note": "-2 is never the stable charge. Its own record has further notes. HSE06's, DD-r²SCAN's, HISS's and r²SCAN's rest on an extended curve.", "HSE06": 0.03, "DD-r²SCAN": 0.0, "HISS": 0.05, "r²SCAN": 0.01}, {"member": "Li_Al in α-Al₂O₃", "note": "Its own record has further notes. HSE06's is over 2.5."}]}, {"quantity": "the classical barrier to capturing a hole, in eV, where the level is in the gap and the curves give one under 2.5", "methods_and_checks": ["DFT, in supercells of 120 to 224 sites, with the screened hybrid HSE06, r²SCAN with 1/ε∞ of exact exchange (DD-r²SCAN), the middle-range hybrid HISS and plain r²SCAN. Each has its own band edges and its own curves, along the line between the two charges' minima. A small v is a vacancy. These missed their lab check: half of 16 in HSE06 were 0.12 to 2.3 eV where the measured activation energy is under 0.09, so a high one doesn't show that the real capture is slow."], "members": [{"member": "Li_In in zinc-blende InP", "note": "HSE06's, DD-r²SCAN's and HISS's rest on an extended curve.", "HSE06": 0.01, "HISS": 0.02}, {"member": "Li_Ga in zinc-blende GaP", "note": "HSE06's, HISS's and r²SCAN's rest on an extended curve."}, {"member": "Li_In in bixbyite In₂O₃", "note": "It lies on site 2 of In's 2 kinds (6 O at a mean 2.19 Å in the crystal). -1 is never the stable charge. Its own record has further notes. HSE06's, DD-r²SCAN's, HISS's and r²SCAN's rest on an extended curve.", "HSE06": 0.05, "r²SCAN": 0.08}, {"member": "Li_Ga in wurtzite GaN", "note": "Its own record has further notes. HSE06's and HISS's rest on an extended curve."}, {"member": "Li_Zr in monoclinic ZrO₂", "note": "-2 is never the stable charge. Its own record has further notes. HSE06's and r²SCAN's rest on an extended curve."}, {"member": "Li_Al in wurtzite AlN", "note": "HSE06's, DD-r²SCAN's and HISS's rest on an extended curve."}, {"member": "Li_Hf in monoclinic HfO₂", "note": "-2 is never the stable charge. Its own record has further notes. HSE06's and r²SCAN's rest on an extended curve."}, {"member": "Li_Al in α-Al₂O₃", "note": "Its own record has further notes. HSE06's, DD-r²SCAN's, HISS's and r²SCAN's rest on an extended curve.", "HSE06": 0.03, "HISS": 0.03, "r²SCAN": 0.04}]}]}